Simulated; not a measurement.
{"material": "amorphous SiO₂/largely crystalline HfO₂ with an oxide layer of 50% Mg and 50% U", "family": "dipole layers between amorphous silica and largely crystalline hafnia", "design": {"dopant": "U", "codopant": "Mg", "share": 50}, "added_cations_1e14_per_cm2": {"Mg": 3.63, "U": 3.63}, "method": "Learned potentials made this structure. NEP89 quenched the two films, and PET-MAD relaxed them, and then, with every mass set to 25 u, melted the middle of the stack at 5000 K, held it at 3200 K for 4.5 ps, cooled it to 1400 K in 9 ps and then to 100 K, and relaxed it. r²SCAN at 500 eV (PAW, Γ point, dipole correction) then relaxed it for up to 12 steps, towards 0.12 eV/Å. Atoms tagged 0 stayed where the potentials put them, and those tagged 2 moved as one body. The undoped stacks' and crystalline oxides' values were calculated beforehand in the DFT code, with the same PAW files. A threshold shift is the vacuum step of a blank, which is the same stack with a layer of HfO₂, less this stack's.", "check_against_measurements": "This method missed its check: for six elements, differences between mean shifts were 0.32 V off, where 0.25 was allowed and predicting no change gives 0.44. That supports a large change's direction, and not its size. The other quantities are unchecked. No measured shift was compared for U.", "limits": "There is no silicon channel, gate metal or fixed charge, and the layer was put at the interface by hand. The potentials have no explicit long-range electrostatics. PET-MAD's energies favour large dipoles more than r²SCAN's do, so it probably exaggerates differences between layers. The slab's free faces can set its gap. The melt's height is fixed by an assumed volume for each oxide, which the added thickness mostly repeats.", "note": "This is one small glass. Its step scatters from glass to glass by 0.6 to 1.2 V, depending on the layer, so only the mean of many is a prediction. A state's shares are as the DFT code divides it among the atoms, and another division would give other shares.", "zero_of_the_shifts": "The blank only adds HfO₂ to HfO₂, which should shift nothing, yet its vacuum step lies 0.26 ± 0.05 V from that of the stack with no layer, for an unknown cause. So the zero of these shifts is unsure by about that much, and those from the blank were mostly more negative than the measured ones.", "threshold_shift_of_all_cells_V": {"mean": -0.366, "standard_error": 0.068, "cells": 126, "mean_from_the_stack_with_no_layer": -0.092}, "r2SCAN": {"vacuum_step_hafnia_less_silica_eV": -2.239, "slab_gap_eV": 1.54, "highest_filled_state_shares": {"Si": 0.04, "O": 0.94, "Hf": 0.0, "U": 0.0, "Mg": 0.01}, "lowest_empty_state_shares": {"Si": 0.0, "O": 0.12, "Hf": 0.01, "U": 0.87, "Mg": 0.0}, "threshold_shift_V": -0.163, "largest_force_left_eV_per_angstrom": 0.084, "dopants": {"Mg": {"effective_coordination_number": 3.69, "oxygen_bond_angstrom": 1.965, "share_of_its_oxygens_on_Si": 0.62, "share_of_its_oxygens_on_Hf": 0.06}, "U": {"effective_coordination_number": 4.29, "oxygen_bond_angstrom": 1.998, "share_of_its_oxygens_on_Si": 0.17, "share_of_its_oxygens_on_Hf": 0.33}}, "Si_O_Si_bridges": 42, "oxygens_on_one_Si": 12, "O_O_bonds": 0}, "structure_from_the_learned_potentials": {"cell_angstrom": [10.5, 10.5, 29.0], "elements": "Si O O O O O Si Si Si O O Si O O O O Si O Si O O Si Si O O O Si O O Si O O Si Si O Si O Si O O Si Si Si O O O O O Si O O O O O O O O O Si O O O Si O Si O Si O O O Si O Hf Hf Hf O O O O O O O O O O O O Hf Hf Hf O O Hf Hf Hf O Hf Hf O Hf Hf O O O O O Hf O O O Hf Hf O Hf O O O Hf O Hf O O O O O O O O Hf O O O O O O Hf Hf Hf O Hf O O O O O O O O U Mg O O U O Mg O O O Mg Mg U O O O O U O O", "tags": "111000101110100101011000000101000111100011001001010100101011011010010101222211222112211111121122212121211122111121112212211112222212212122211122111111111111111111111111", "positions_angstrom": [[9.971, 6.531, 10.691], [9.105, 5.548, 9.72], [4.841, 9.727, 9.832], [1.648, 9.165, 5.464], [3.771, 7.743, 5.086], [7.476, 1.032, 5.727], [4.366, 3.481, 15.0], [8.667, 5.42, 8.14], [4.643, 4.553, 12.008], [10.318, 8.03, 10.039], [2.482, 8.052, 14.171], [5.131, 8.196, 5.873], [9.438, 6.677, 12.203], [7.151, 5.95, 8.02], [3.136, 3.356, 7.029], [2.425, 6.165, 16.272], [9.757, 3.975, 6.118], [4.716, 3.987, 13.501], [4.71, 3.02, 7.001], [5.008, 1.968, 15.08], [1.965, 4.363, 9.147], [0.182, 9.459, 6.08], [2.316, 7.725, 5.782], [6.136, 0.165, 7.749], [9.752, 8.157, 5.742], [8.655, 4.036, 7.306], [6.038, 0.501, 6.189], [2.191, 9.665, 10.36], [9.465, 2.635, 5.312], [1.72, 4.495, 10.75], [4.958, 1.707, 6.063], [1.26, 6.576, 5.363], [10.224, 6.617, 5.927], [3.68, 8.946, 10.554], [8.194, 7.621, 18.036], [5.068, 2.356, 10.113], [9.162, 3.781, 13.892], [5.891, 5.716, 7.031], [1.317, 1.88, 8.331], [0.708, 3.971, 6.835], [6.27, 10.382, 9.341], [4.553, 0.542, 15.633], [0.189, 0.71, 8.489], [9.818, 6.382, 7.499], [3.868, 8.779, 12.132], [0.458, 9.828, 7.656], [9.933, 0.17, 5.364], [6.269, 1.268, 10.212], [9.016, 1.282, 6.08], [0.838, 3.195, 11.149], [6.062, 6.858, 5.857], [0.059, 0.297, 10.091], [9.345, 1.273, 7.701], [4.539, 5.926, 7.923], [3.533, 7.528, 9.77], [2.402, 7.455, 7.392], [8.337, 2.696, 11.606], [9.585, 5.311, 5.189], [0.615, 9.284, 10.723], [3.076, 4.638, 11.579], [4.741, 8.423, 7.444], [3.224, 0.54, 16.537], [6.136, 6.928, 12.984], [5.104, 2.772, 8.545], [3.961, 8.562, 13.73], [5.697, 9.625, 5.366], [1.774, 3.389, 7.9], [0.978, 5.93, 10.977], [5.662, 4.224, 6.431], [3.644, 1.834, 10.568], [3.788, 7.325, 8.199], [7.56, 9.566, 9.721], [4.372, 4.549, 23.474], [7.872, 9.802, 23.492], [6.121, 1.885, 22.378], [7.872, 0.77, 22.1], [8.778, 0.115, 12.803], [6.15, 2.366, 20.194], [6.123, 8.507, 23.862], [4.373, 3.296, 21.889], [7.875, 8.551, 21.907], [5.055, 7.436, 14.134], [6.894, 9.773, 18.854], [6.119, 5.696, 23.907], [6.118, 0.45, 23.914], [5.814, 0.121, 16.66], [4.342, 2.289, 18.284], [6.056, 5.646, 17.275], [4.361, 8.215, 19.314], [9.292, 5.863, 17.836], [9.72, 1.223, 14.866], [4.372, 0.769, 22.092], [7.106, 8.939, 16.868], [0.921, 3.319, 19.768], [4.371, 9.803, 23.489], [0.871, 0.77, 22.093], [0.871, 4.55, 23.48], [8.056, 3.294, 19.713], [4.374, 8.548, 21.906], [5.949, 1.026, 18.588], [7.87, 4.549, 23.478], [7.229, 5.94, 13.724], [2.621, 0.453, 23.91], [4.386, 9.938, 14.467], [9.485, 9.709, 19.829], [2.635, 7.575, 20.238], [2.623, 7.139, 22.387], [9.618, 3.257, 23.853], [0.396, 7.27, 18.035], [10.267, 5.091, 16.329], [4.15, 3.684, 19.76], [0.779, 8.32, 19.722], [9.624, 8.509, 23.863], [7.93, 8.366, 19.873], [9.657, 2.024, 20.242], [4.317, 10.255, 19.216], [7.872, 6.024, 22.094], [9.621, 1.888, 22.382], [6.099, 7.499, 20.257], [9.623, 7.14, 22.388], [2.623, 5.698, 23.907], [3.011, 8.351, 17.778], [9.603, 7.184, 20.302], [8.923, 10.103, 16.98], [2.599, 2.015, 20.237], [2.623, 3.257, 23.845], [0.867, 3.297, 21.896], [9.623, 0.452, 23.914], [2.622, 1.886, 22.376], [7.871, 3.297, 21.892], [0.639, 5.568, 13.947], [9.621, 5.697, 23.908], [0.873, 6.022, 22.093], [2.397, 4.557, 19.586], [0.872, 8.548, 21.906], [9.78, 0.639, 18.497], [0.872, 9.804, 23.488], [6.122, 7.14, 22.386], [6.12, 3.255, 23.847], [2.69, 0.885, 18.386], [4.98, 5.214, 18.922], [7.715, 9.005, 14.983], [4.373, 6.022, 22.089], [2.622, 8.51, 23.86], [2.821, 3.389, 15.304], [7.892, 5.951, 16.229], [6.79, 8.161, 12.3], [5.488, 3.658, 10.978], [9.741, 2.098, 12.488], [1.929, 1.447, 11.03], [5.275, 6.029, 11.947], [0.872, 1.274, 12.794], [1.698, 7.855, 16.284], [1.194, 10.1, 18.869], [1.455, 4.599, 15.485], [5.567, 7.648, 17.466], [9.821, 4.452, 19.3], [5.2, 4.455, 16.028], [7.859, 9.428, 11.56], [0.905, 7.338, 13.059], [9.152, 5.692, 14.326], [0.932, 9.574, 16.081], [0.498, 9.092, 12.289], [7.518, 4.773, 18.476], [0.875, 2.029, 18.169], [9.544, 9.876, 14.734], [7.917, 1.803, 18.357], [10.106, 7.823, 14.753]]}, "structure_after_r2SCAN": {"cell_angstrom": [10.5, 10.5, 29.0], "elements": "Si O O O O O Si Si Si O O Si O O O O Si O Si O O Si Si O O O Si O O Si O O Si Si O Si O Si O O Si Si Si O O O O O Si O O O O O O O O O Si O O O Si O Si O Si O O O Si O Hf Hf Hf O O O O O O O O O O O O Hf Hf Hf O O Hf Hf Hf O Hf Hf O Hf Hf O O O O O Hf O O O Hf Hf O Hf O O O Hf O Hf O O O O O O O O Hf O O O O O O Hf Hf Hf O Hf O O O O O O O O U Mg O O U O Mg O O O Mg Mg U O O O O U O O", "tags": "111000101110100101011000000101000111100011001001010100101011011010010101222211222112211111121122212121211122111121112212211112222212212122211122111111111111111111111111", "positions_angstrom": [[9.989, 6.532, 10.67], [9.122, 5.54, 9.723], [4.909, 9.69, 9.853], [1.648, 9.165, 5.464], [3.771, 7.743, 5.086], [7.476, 1.032, 5.727], [4.374, 3.463, 14.932], [8.667, 5.42, 8.14], [4.661, 4.55, 11.96], [10.356, 8.025, 10.028], [2.531, 7.94, 14.146], [5.131, 8.196, 5.873], [9.45, 6.696, 12.19], [7.151, 5.95, 8.02], [3.136, 3.356, 7.029], [2.389, 6.142, 16.288], [9.757, 3.975, 6.118], [4.738, 4.052, 13.475], [4.71, 3.02, 7.001], [4.977, 1.931, 14.917], [1.95, 4.374, 9.144], [0.182, 9.459, 6.08], [2.316, 7.725, 5.782], [6.136, 0.165, 7.749], [9.752, 8.157, 5.742], [8.655, 4.036, 7.306], [6.038, 0.501, 6.189], [2.235, 9.684, 10.355], [9.465, 2.635, 5.312], [1.73, 4.482, 10.741], [4.958, 1.707, 6.063], [1.26, 6.576, 5.363], [10.224, 6.617, 5.927], [3.715, 8.937, 10.54], [8.13, 7.631, 17.95], [5.097, 2.336, 10.102], [9.235, 3.786, 13.83], [5.891, 5.716, 7.031], [1.317, 1.88, 8.331], [0.708, 3.971, 6.835], [6.314, 10.374, 9.323], [4.528, 0.533, 15.54], [0.189, 0.71, 8.489], [9.818, 6.382, 7.499], [3.887, 8.734, 12.116], [0.458, 9.828, 7.656], [9.933, 0.17, 5.364], [6.303, 1.254, 10.198], [9.016, 1.282, 6.08], [0.864, 3.177, 11.16], [6.062, 6.858, 5.857], [0.087, 0.292, 10.102], [9.345, 1.273, 7.701], [4.539, 5.926, 7.923], [3.523, 7.523, 9.77], [2.402, 7.455, 7.392], [8.347, 2.641, 11.597], [9.585, 5.311, 5.189], [0.66, 9.28, 10.705], [3.092, 4.626, 11.553], [4.741, 8.423, 7.444], [3.199, 0.558, 16.439], [6.17, 6.877, 12.904], [5.104, 2.772, 8.545], [3.998, 8.486, 13.7], [5.697, 9.625, 5.366], [1.774, 3.389, 7.9], [0.983, 5.916, 11.008], [5.662, 4.224, 6.431], [3.685, 1.812, 10.588], [3.788, 7.325, 8.199], [7.622, 9.573, 9.675], [4.301, 4.571, 23.384], [7.801, 9.824, 23.402], [6.05, 1.907, 22.287], [7.801, 0.792, 22.01], [8.842, 0.047, 12.776], [6.087, 2.377, 20.099], [6.052, 8.529, 23.771], [4.302, 3.318, 21.799], [7.804, 8.573, 21.817], [5.116, 7.376, 14.085], [6.859, 9.796, 18.759], [6.048, 5.718, 23.816], [6.047, 0.472, 23.823], [5.79, 0.142, 16.572], [4.28, 2.286, 18.189], [6.02, 5.645, 17.203], [4.298, 8.226, 19.22], [9.256, 5.88, 17.781], [9.657, 1.23, 14.814], [4.301, 0.791, 22.002], [7.047, 8.938, 16.777], [0.867, 3.318, 19.676], [4.3, 9.825, 23.399], [0.8, 0.792, 22.003], [0.8, 4.572, 23.389], [7.994, 3.303, 19.618], [4.303, 8.57, 21.815], [5.891, 1.036, 18.494], [7.799, 4.571, 23.387], [7.245, 5.822, 13.6], [2.551, 0.475, 23.82], [4.39, 9.865, 14.44], [9.428, 9.717, 19.742], [2.567, 7.608, 20.141], [2.552, 7.161, 22.296], [9.547, 3.279, 23.762], [0.335, 7.304, 17.948], [10.236, 5.08, 16.288], [4.092, 3.674, 19.66], [0.701, 8.348, 19.648], [9.554, 8.531, 23.772], [7.859, 8.378, 19.783], [9.595, 2.03, 20.152], [4.267, 10.262, 19.12], [7.801, 6.046, 22.004], [9.55, 1.91, 22.291], [6.03, 7.515, 20.166], [9.552, 7.162, 22.297], [2.552, 5.72, 23.817], [2.97, 8.386, 17.659], [9.53, 7.19, 20.205], [8.909, 10.104, 16.866], [2.533, 2.01, 20.143], [2.552, 3.279, 23.755], [0.796, 3.319, 21.805], [9.552, 0.474, 23.824], [2.551, 1.908, 22.285], [7.8, 3.319, 21.802], [0.656, 5.578, 13.936], [9.55, 5.719, 23.817], [0.802, 6.044, 22.003], [2.341, 4.544, 19.46], [0.801, 8.57, 21.815], [9.726, 0.656, 18.424], [0.801, 9.826, 23.398], [6.051, 7.162, 22.295], [6.05, 3.277, 23.756], [2.632, 0.878, 18.281], [4.936, 5.2, 18.833], [7.732, 8.963, 14.916], [4.302, 6.044, 21.998], [2.551, 8.532, 23.769], [2.83, 3.393, 15.247], [7.871, 5.984, 16.129], [6.858, 8.113, 12.269], [5.524, 3.635, 10.973], [9.764, 2.097, 12.485], [1.977, 1.405, 11.059], [5.277, 6.034, 11.856], [0.89, 1.258, 12.823], [1.65, 7.826, 16.213], [1.128, 10.099, 18.761], [1.443, 4.57, 15.467], [5.518, 7.654, 17.373], [9.767, 4.45, 19.215], [5.235, 4.368, 16.0], [7.892, 9.395, 11.508], [0.99, 7.281, 12.961], [9.148, 5.719, 14.271], [0.951, 9.588, 15.958], [0.567, 9.061, 12.273], [7.478, 4.81, 18.405], [0.816, 2.027, 18.071], [9.545, 9.869, 14.683], [7.863, 1.825, 18.262], [10.122, 7.814, 14.741]]}, "run_times": ["melt and quench of 2 cells with the learned potential PET-MAD, 64 runs (168 atoms): 2,465 to 4,937 s each on 4 vCPUs (AMD EPYC, Intel Xeon).", "r²SCAN relaxation, 128 runs (168 atoms): 427 to 2,432 s each on 16 vCPUs (AMD EPYC, Intel Xeon).", "HSE06 single point, 4 runs (168 atoms): 837 to 1,033 s each on 16 vCPUs (AMD EPYC)."]}